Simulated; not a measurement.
{"formula": "Bi2CuMnO6", "space_group": "C2", "property": "dielectric response", "method": {"name": "r²SCAN+U (U = 1.7 eV on Mn) finite displacements for the vibrations and the Born charges, by forces and Berry phases, and HSE06 perturbation theory for the electronic permittivity, at 0 K, in its magnetic order and averaged over that order's domains", "program": "dft", "known_error": "In our tests of this method on magnetic insulators in which HSE06 gave a value, most of them with a U, the electronic permittivity was typically 5% from the measured one (12 crystals, whose mean errors reached 10%), and the static one typically 7% (15, many measured at room temperature, whose mean errors reached 21%)."}, "notes": ["Perturbation theory here doesn't take r²SCAN with spin, so the electronic permittivity is HSE06's, on the same structure.", "r²SCAN can greatly overstate the polar distortion of a salt of Pb or Bi, and the frequencies and the static permittivity may then be well off.", "The indices and the reflectance, at normal incidence, hold well below the gap and above the vibrations, and the polarisability is by Clausius and Mossotti's relation. A single permittivity is a mean over directions, and the single index and the reflectance follow from the mean electronic permittivity. The principal indices are listed lowest first, and the birefringence is their spread.", "Tensors have x along a and y in the plane of a and b, and a Born tensor is that of the atom at its site's listed position, with a row for each direction of the field. An element's sites are numbered in the structure's order.", "The listed frequencies are harmonic, at Γ and transverse, with each degenerate set given once. Stability away from Γ wasn't calculated.", "The static permittivity is for a cell that keeps its shape, so it leaves out any part from a piezoelectric strain.", "The values leave out spin–orbit coupling.", "The remaining notes are on the crystal's structure and ground state.", "r²SCAN binds monovalent Cu in oxides too weakly against divalent Cu and the metal, by about 0.1 eV for each Cu atom in our test against measurement. So it makes Cu₂O unstable against CuO and Cu, though the real one is stable.", "r²SCAN+U can choose the wrong magnetic order, or give one to a crystal that really has none."], "caution": "Some of these results are doubtful; see the notes after them.", "structure": {"cell": {"a": 9.785, "b": 5.374, "c": 5.328, "beta": 121.11}, "sites": [["Bi", "4c", 0.2491, 0, 0.7263], ["Cu", "2a", 0, 0.0452, 0], ["Mn", "2b", 0, 0.5547, 0.5], ["O", "4c", 0.0532, 0.3079, 0.2998], ["O", "4c", 0.0569, 0.804, 0.3089], ["O", "4c", 0.218, 0.5826, 0.8008]], "relaxed_in": "r²SCAN+U (U = 1.7 eV on Mn)", "starting_structure": "a calculated one from the Alexandria database"}, "values": {"static_permittivity": 39.4, "electronic_permittivity": 7.01, "ionic_permittivity": 32.3, "refractive_index": 2.65, "principal_refractive_indices": [2.591, 2.647, 2.702], "birefringence": 0.11, "reflectance_below_the_gap": 0.204, "electronic_polarisability_Å3_per_formula_unit": 19.1, "static_permittivity_tensor": [[42.3, 0, -2.3], [0, 43.5, 0], [-2.3, 0, 32.3]], "electronic_permittivity_tensor": [[7.03, 0, -0.29], [0, 7.01, 0], [-0.29, 0, 6.99]], "born_charges_e": [{"site": "Bi", "mean": 4.75, "tensor": [[4.54, 0.58, -0.03], [0.33, 4.92, 0.43], [-0.37, 0.43, 4.81]]}, {"site": "Cu", "mean": 2.34, "tensor": [[1.66, 0, -0.01], [0, 2.52, 0], [-0.11, 0, 2.84]]}, {"site": "Mn", "mean": 4.34, "tensor": [[5.28, 0, -0.35], [0, 4.24, 0], [-0.44, 0, 3.49]]}, {"site": "O1", "mean": -2.62, "tensor": [[-3.01, 0.42, 0.49], [0.76, -2.86, -0.35], [0.57, -0.42, -1.99]]}, {"site": "O2", "mean": -2.6, "tensor": [[-2.59, -0.58, 0.22], [-0.61, -2.88, 0.12], [0.26, 0.24, -2.34]]}, {"site": "O3", "mean": -2.87, "tensor": [[-2.4, -0.69, -0.5], [-0.49, -2.56, 0.44], [-0.18, 0.35, -3.65]]}], "infrared_active_frequencies_cm-1": [83, 86, 96, 105, 118, 146, 153, 236, 254, 257, 262, 280, 312, 317, 350, 363, 381, 391, 402, 412, 447, 467, 472, 513, 532, 574, 622], "permittivity_that_each_adds": [0.27, 4.16, 6.12, 7.94, 0.77, 2.09, 1.55, 1.08, 1.18, 0.16, 0.45, 1.52, 0.27, 0.0, 0.01, 0.19, 1.32, 0.82, 0.63, 0.21, 0.3, 0.21, 0.03, 0.29, 0.45, 0.29, 0.01], "other_optical_frequencies_cm-1": [], "highest_polar_longitudinal_frequency_cm-1": 651}, "ground_state": {"method": "r²SCAN+U", "program": "dft", "energy_above_hull_meV_per_atom": 71, "magnetic_order": "ferromagnetic", "kind_of_order_is_decided_in_this_method": false}, "notes_on_the_results": {"notes": ["Of the 32.3 that the ions add to the mean permittivity, 7.94 comes from the vibration at 105 cm⁻¹ (kinetic energy 39% Bi, 33% O, 15% Cu and 12% Mn), 6.12 from that at 96 cm⁻¹ (69% O and 20% Bi) and 4.16 from that at 86 cm⁻¹ (72% Bi, 13% O and 11% Cu). The lowest vibration that adds 0.1 or more is at 83 cm⁻¹ (95% Bi), and adds 0.27. The polar vibrations' mean frequency, weighted by what each adds and taken over inverse squares, is 118 cm⁻¹.", "The lowest optical vibration's kinetic energy is 95% Bi, and the highest one's 99% O.", "Where the gap without exact exchange is narrow or closed, as it is here, HSE06's electronic permittivity can be far off.", "For comparison, the crystal was relaxed again and calculated wholly in PBEsol, with a U of 7 eV on Cu and 3.9 eV on Mn. Its volume there is 0.7% smaller. Its gap on the k-mesh is then 0.86 eV. That gives a mean electronic permittivity of 9.69 and a static one of 44.2, with the lowest vibration at 87 cm⁻¹. That relaxation, and any run in PBEsol with phonons or Berry phases, count in this record's times, but not in its values.", "The remaining notes are on the crystal's structure and ground state.", "The crystal's relaxation began in space group C2/m with 10 atoms in the primitive cell, and didn't keep that symmetry.", "The magnetic order is undecided, since an order that lay near or below parallel spins in rougher runs has no final run on this structure.", "The crystal has moments on Cu, which has no U, and in our tests on such compounds the gap in r²SCAN+U was typically a third of HSE06's."]}, "run_times": {"this_property": ["r²SCAN+U finite-difference Γ-point phonons with their ground state (10 atoms, 210 k-points, spin-polarised): 10 min on 16 vCPUs (Intel Xeon).", "r²SCAN+U single point with Berry-phase polarisation, 61 runs (10 atoms, 7×7×7 k-mesh, spin-polarised): 20 to 56 s each on 16 vCPUs, summing to 34 min.", "HSE06 single point (10 atoms, 4×4×4 k-mesh, spin-polarised): 82 s on 16 vCPUs (Intel Xeon).", "HSE06 DFPT permittivity and Born charges with their ground state (10 atoms, 4×4×4 k-mesh, further k-points of its own for the field's response, spin-polarised): 15 min on 16 vCPUs (Intel Xeon).", "PBEsol+U single point, 4 runs (20 atoms, spin-polarised): from 20 s (24 k-points, light settings) to 44 s (48 k-points) on 4 vCPUs (Intel Xeon), summing to 2.0 min.", "PBEsol+U single point, 3 runs (spin-polarised): from 21 s (10 atoms, 7×7×7 k-mesh) to 80 s (20 atoms, 168 k-points) on 16 vCPUs (Intel Xeon), summing to 2.7 min.", "PBEsol+U search for the lowest filling of the orbitals, 2 runs (20 atoms, 12 k-points, spin-polarised, light settings): 28 to 40 s each on 4 vCPUs (Intel Xeon).", "PBEsol+U relaxation (20 atoms, 90 k-points, spin-polarised, 7 steps): 62 s on 16 vCPUs (Intel Xeon).", "PBEsol+U single point with band energies, 2 runs (10 atoms, 7×7×7 k-mesh, spin-polarised): 29 s (bands at 44 k-points) and 55 s (bands at 507 k-points) on 16 vCPUs (Intel Xeon).", "PBEsol+U DFPT Γ-point phonons, permittivity and Born charges with their ground state (10 atoms, 210 k-points, further k-points of its own for the field's response, spin-polarised): 3.2 min on 16 vCPUs (Intel Xeon).", "Together these used 19 vCPU-hours."]}}